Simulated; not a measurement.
{"formula": "Mg2In2Bi", "space_group": "P-1", "property": "Bader charges", "method": {"name": "r²SCAN+rVV10, with Bader's analysis of the density", "program": "our DFT code", "known_error": "In our tests on over 100 crystals, our DFT code's and VASP's mean charges of an element differed by 0.01 e in the median, and by about 0.3 e at most, in perchlorates, where our DFT code's match a calculation with all the electrons."}, "notes": ["A Bader charge is not an oxidation state: in a salt it's usually smaller, and in an alloy it also counts how the atoms share the space.", "Our own script averages the atoms' charges, and gives any maximum of the density on a bond between two like atoms of a non-metal or metalloid to those atoms.", "Electrons between the atoms, as in an electride, count as an atom's unless the density has a maximum there.", "The values leave out spin–orbit coupling.", "The remaining notes are on the crystal's structure and ground state.", "The crystal's structure is within 0.1 Å of space group C2/m."], "values": {"mean_charges_e": {"Mg": 1.37, "In": -0.69, "Bi": -1.35}, "mean_basin_volumes_Å3": {"Mg": 9.3, "In": 32.1, "Bi": 41.7}}, "structure": {"cell": {"a": 4.406, "b": 5.441, "c": 6.104, "alpha": 76.38, "beta": 69.03, "gamma": 66.36}, "sites": [["Mg", "2i", 0.4041, 0.4005, 0.7919], ["In", "2i", 0.1922, 0.2057, 0.4084], ["Bi", "1a", 0, 0, 0]], "relaxed_in": "r²SCAN+rVV10", "starting_structure": "a calculated one from the Alexandria database"}, "ground_state": {"method": "r²SCAN+rVV10", "program": "our DFT code", "energy_above_hull_meV_per_atom": 129, "magnetic_order": "none"}, "run_times": {"this_property": ["Our DFT code, r²SCAN+rVV10 single point with Bader charges (5 atoms, 704 k-points): 13 s on 16 vCPUs (AMD EPYC)."]}}